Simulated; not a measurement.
{"formula": "K3(SeO4)F", "space_group": "I4/mcm", "property": "point defect", "of": {"defect": "K vacancy", "site": ["K", "8h", 0.1875, 0.6875, 0]}, "method": {"name": "r²SCAN supercell at one k-point, searched from several starting structures in PBEsol, corrected for its size, and set against HSE06's band edges", "program": "VASP 6.6.1, with our DFT code for the band edges and the permittivity, and pydefect 0.10.1 for the correction"}, "notes": ["The remaining notes are on the crystal's structure and ground state.", "The gap in r²SCAN is typically 20 to 30% too narrow, by our tests."], "caution": "Some of these results are doubtful; see the notes after them.", "structure": {"cell": {"a": 7.282, "c": 11.429}, "sites": [["K", "4a", 0, 0, 0.25], ["K", "8h", 0.1875, 0.6875, 0], ["Se", "4b", 0, 0.5, 0.25], ["O", "16l", 0.1286, 0.6286, 0.3356], ["F", "4c", 0, 0, 0]], "relaxed_in": "r²SCAN", "starting_structure": "a calculated one from the Materials Project"}, "values": {"stable_charges": null, "transition_levels": null, "formation_energy_with_fermi_level_at_valence_band_top_eV": null, "formation_energy_with_fermi_level_in_mid_gap_eV": null}, "ground_state": {"method": "r²SCAN", "program": "our DFT code", "energy_above_hull_meV_per_atom": 0, "magnetic_order": "none"}, "notes_on_the_results": {"notes": ["Charges from +3 to −1 were calculated, in a supercell of 72 atoms whose images lie 10.3 Å apart. There, at one mean-value k-point, away from Γ, VASP relaxed 15 defect structures with PBEsol, and then, with r²SCAN, the best at each charge that the defect held. A relaxation stops, often at its first step in the second functional, once it is predicted to gain under 4 meV more in the first or 8 meV in the second, and that gain is counted. One that runs out of steps may have up to 50 meV left. The size correction (after Kumagai and Oba) uses a static permittivity of 6.5 to 8.8 by axis. Of two sites it is on the one that is lowest at a charge of −1, by 0.15 eV in PBEsol. Its other charges were started only there, and on another site its levels may differ.", "The band edges are HSE06's, by our DFT code, 6.2 eV apart. Aligned by the mean electrostatic potential, HSE06's valence-band top lies 0.85 eV below r²SCAN's, and its conduction-band bottom 0.42 eV above r²SCAN's, whose gap is 4.94 eV with the supercell's settings. Unless it is said below, a deep level stays put while those edges move, so its depth changes by that edge's shift.", "The defect's levels aren't settled, since at a charge of +3 a run didn't finish or didn't settle.", "The study goes on without counting those runs of the defect, so none of the numbers below is settled. That leaves no calculated state at a charge of +3, though one there may be stable. It may lie far lower, so any formation energy below may be far too high, and any charge beyond those that were calculated is a guess. As the Fermi level rises through the gap, the defect's charge goes from 0 to −1. (0/−1) lies 1.77 eV above the valence-band top and 4.44 eV below the conduction-band bottom: its hole traps itself on a single F (one with 5 K neighbours). That comes from the closed shell's own orbital, counted from the band edge, which avoids the self-interaction that spreads such a carrier. This level moves with that edge, so HSE06's shift is no part of its depth. A missing state could only deepen the acceptor level.", "At a charge of −1, its 2 nearest F (at first 2.65 Å away) move about 0.15 Å outwards, and its 6 nearest O (at first 2.67 to 3.00 Å away) move about 0.1 Å outwards. At a charge of 0 the defect has the trapped hole. 97% of its orbital is on one F. The F's 5 bonds to K, of 2.53 to 2.72 Å, lengthen by between 0.20 and 0.48 Å. The F moves 0.41 Å relative to those neighbours.", "Formation energy, not settled: 0.77 eV with the Fermi level in mid-gap (2.11 eV at the valence-band top and −2.33 eV at the conduction-band bottom), under the conditions of growth that favour the defect most, with a chemical potential, counted from the element at 0 K, of −3.05 eV for K, in equilibrium with O₂ gas at 1000 K and 1 bar, solid KF from the Materials Project and solid K₂Se₂O₅ from the Materials Project. Under the conditions that favour it least, it costs 1.72 eV more. Where the energy is below zero, the defect would form until it had moved the Fermi level.", "At a charge of 0 the defect can capture an electron from the conduction-band bottom, which frees 4.44 eV. Its luminescence isn't settled, since its levels aren't, so these numbers are only for information. The atoms then move, by 4.8 amu^½ Å in mass-weighted distance, and give 1.39 eV to phonons, so the emission peaks at 3.04 eV. Of that relaxation, 0.51 eV is the correction for the cell's size, mostly for the ions' polarisation beyond it. The motion and its forces are only those within the cell. By the forces that set off that motion, the phonons' mean energy is 30 meV, and so the Huang–Rhys factor is 46. That makes the band 0.48 eV wide at half its height in the cold, and 0.67 eV at 300 K. The two states' parabolas cross 1.7 eV up, which is the classical barrier to capture without light. Any error in HSE06's gap passes into these energies.", "At a charge of +3 at least one starting structure didn't settle, or rearranged the whole cell, and is left out."], "on_the_method": {"known_error": "This sort of defect wasn't checked systematically, but donors' levels deeper than 0.1 eV were 0.4 eV from measured ones on average, and anion vacancies' 0.6 eV; formation energies were 0.5 eV off for Schottky and Frenkel pairs, nearly all in halides, and a like calculation of neutral oxygen vacancies was 0.8 eV off."}}, "run_times": {"this_property": ["Our DFT code, r²SCAN single point (18 atoms, 32 k-points): 11 s on 4 vCPUs (Intel Xeon).", "Our DFT code, HSE06 single point (18 atoms, 16 k-points): 21 s on 16 vCPUs (Intel Xeon).", "Our DFT code, r²SCAN single point with band energies (18 atoms, 75 k-points, bands at 4 k-points): 14 s on 4 vCPUs (Intel Xeon).", "Our DFT code, r²SCAN DFPT Γ-point phonons, permittivity and Born charges with their ground state (18 atoms, 32 k-points, further k-points of its own for the field's response): 17 s on 16 vCPUs (AMD EPYC).", "pydefect, finite-size charge corrections, 23 runs: 2 to 4 s each on 4 vCPUs, summing to 61 s.", "Its runs, timed or not, include those on the perfect crystal, and any on an element, but not those behind its hull of competing phases."]}}